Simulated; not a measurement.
{"formula": "Mg3Fe3O8", "space_group": "R-3m", "property": "magnetocrystalline anisotropy and orbital moments", "method": {"name": "r²SCAN with spin–orbit coupling, by second variation with a local stand-in for r²SCAN's exchange–correlation kernel in the spins' response", "program": "dft", "known_error": "On 20 ferromagnetic metals in our tests, given their measured structures and orders, it had the measured easy direction for 15 and the anisotropy constant within a factor of two for 10, but another order can reverse its sign."}, "notes": ["These values belong to the calculated collinear order, which may well not be the real one, and another order would have others.", "The finest k-mesh has 2,560 points, with 89 empty bands and a smearing of 0.1 eV.", "In the calculated order, spins are opposed in all of the Fe1–Fe2 pairs at 3.45 Å and in none of the Fe2–Fe2 pairs at 3.56 Å. An element's sites are numbered as they come in the structure. The real crystal's pattern can be another.", "The remaining notes are on the crystal's structure and ground state.", "r²SCAN+U can choose the wrong magnetic order, or give one to a crystal that really has none."], "caution": "The crystal's structure or ground state is in some doubt; see the notes after the results.", "structure": {"cell": {"a": 5.906, "c": 14.484}, "sites": [["Mg", "9d", 0.5, 0, 0.5], ["Fe", "3a", 0, 0, 0], ["Fe", "6c", 0, 0, 0.3689], ["O", "6c", 0, 0, 0.2421], ["O", "18h", 0.1555, 0.8445, 0.0801]], "relaxed_in": "r²SCAN+U (U = 2.5 eV on Fe)", "starting_structure": "a calculated one from the Alexandria database"}, "values": {"anisotropy_constant_MJ_per_m3": null}, "ground_state": {"method": "r²SCAN+U", "program": "dft", "energy_above_hull_meV_per_atom": 52, "magnetic_order": "ferrimagnetic", "kind_of_order_is_decided_in_this_method": false}, "notes_on_the_results": {"notes": ["None of the figures below is given as a value, since it is an oxide or a halide that comes out as a metal, which is often false and then spoils the anisotropy.", "Spin–orbit coupling is added to the collinear state by second variation. In r²SCAN the spin moments within atomic spheres are Fe1 −3.22, Fe2 3.62, O1 0.22, O2 0.11 μB. This calculation leaves out the U, so its moments and gap differ from the ground state's. The net spin moment gives μ₀M = 0.48 T.", "The easy axis comes out as c. Spins at right angles to it, along a, cost 0.0243 meV per magnetic atom more, so K = 0.080 MJ/m³, to within about 0.001 from the k-points and their smearing.", "Orbital moments within atomic spheres, in second variation, with the spins along c and then along a, and positive where parallel to the atom's spin: Fe1 0.008 and 0.010; Fe2 0.011 and 0.013 μB.", "The remaining notes are on the crystal's structure and ground state.", "The magnetic order is undecided, since the lowest states are too close to rank with confidence.", "The crystal comes out as a metal with its U, which suits insulators: a U favours moments, and an order of charges or orbitals that would open a gap can be missed."]}, "run_times": {"this_property": ["r²SCAN single point with force-theorem magnetic anisotropy, 2 runs (14 atoms, 320 k-points, spin-polarised): 21 s and 70 s (2,560-point k-mesh for the non-self-consistent bands) on 16 vCPUs (AMD EPYC).", "pymatgen, Ewald sums of magnetic dipoles: 1 s on 4 vCPUs (AMD EPYC).", "Together these used 24 vCPU-minutes."]}}